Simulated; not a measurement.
{"material": "amorphous SiO₂/largely crystalline HfO₂ with an oxide layer of 50% Po and 50% Ti", "family": "dipole layers between amorphous silica and largely crystalline hafnia", "design": {"dopant": "Po", "codopant": "Ti", "share": 50}, "added_cations_1e14_per_cm2": {"Po": 3.63, "Ti": 3.63}, "method": "Learned potentials made this structure. NEP89 quenched the two films, and PET-MAD relaxed them, and then, with every mass set to 25 u, melted the middle of the stack at 5000 K, held it at 3200 K for 4.5 ps, cooled it to 1400 K in 9 ps and then to 100 K, and relaxed it. r²SCAN at 500 eV (PAW, Γ point, dipole correction) then relaxed it for up to 12 steps, towards 0.12 eV/Å. Atoms tagged 0 stayed where the potentials put them, and those tagged 2 moved as one body. The undoped stacks' and crystalline oxides' values were calculated beforehand in the DFT code, with the same PAW files. A threshold shift is the vacuum step of a blank, which is the same stack with a layer of HfO₂, less this stack's.", "check_against_measurements": "This method missed its check: for six elements, differences between mean shifts were 0.32 V off, where 0.25 was allowed and predicting no change gives 0.44. That supports a large change's direction, and not its size. The other quantities are unchecked. No measured shift was compared for Po. Measured with Ti alone, in other stacks: about +0.25 V for 1 nm of its oxide (Maeng et al., Applied Physics Letters 96, 082905, 2010).", "limits": "There is no silicon channel, gate metal or fixed charge, and the layer was put at the interface by hand. The potentials have no explicit long-range electrostatics. PET-MAD's energies favour large dipoles more than r²SCAN's do, so it probably exaggerates differences between layers. The slab's free faces can set its gap. The melt's height is fixed by an assumed volume for each oxide, which the added thickness mostly repeats.", "note": "This is one small glass. Its step scatters from glass to glass by 0.6 to 1.2 V, depending on the layer, so only the mean of many is a prediction. A state's shares are as the DFT code divides it among the atoms, and another division would give other shares.", "zero_of_the_shifts": "The blank only adds HfO₂ to HfO₂, which should shift nothing, yet its vacuum step lies 0.26 ± 0.05 V from that of the stack with no layer, for an unknown cause. So the zero of these shifts is unsure by about that much, and those from the blank were mostly more negative than the measured ones.", "threshold_shift_of_all_cells_V": {"mean": -0.823, "standard_error": 0.069, "cells": 125, "mean_from_the_stack_with_no_layer": -0.55}, "r2SCAN": {"vacuum_step_hafnia_less_silica_eV": -1.599, "slab_gap_eV": 1.426, "highest_filled_state_shares": {"O": 0.36, "Si": 0.01, "Hf": 0.02, "Ti": 0.03, "Po": 0.59}, "lowest_empty_state_shares": {"O": 0.18, "Si": 0.0, "Hf": 0.04, "Ti": 0.76, "Po": 0.02}, "threshold_shift_V": 0.014, "largest_force_left_eV_per_angstrom": 0.992, "dopants": {"Po": {"effective_coordination_number": 3.5, "oxygen_bond_angstrom": 2.101, "share_of_its_oxygens_on_Si": 0.36, "share_of_its_oxygens_on_Hf": 0.36}, "Ti": {"effective_coordination_number": 4.52, "oxygen_bond_angstrom": 1.89, "share_of_its_oxygens_on_Si": 0.11, "share_of_its_oxygens_on_Hf": 0.61}}, "Si_O_Si_bridges": 44, "oxygens_on_one_Si": 9, "O_O_bonds": 1}, "structure_from_the_learned_potentials": {"cell_angstrom": [10.5, 10.5, 29.0], "elements": "O O Si O O O O Si O O O Si O O O Si O Si Si O O O O O O O Si O Si Si O O O Si O O Si O Si O Si O O O O Si O O Si O Si O O O O Si O O Si O O Si Si O O Si Si O Si Si O O O Hf O Hf O Hf Hf Hf Hf Hf O O O O O Hf O O O O O O O Hf O Hf O Hf O Hf O O Hf O Hf O Hf O O O Hf O O O O Hf O O O O O Hf O Hf Hf O O O Hf O Hf O O O O Hf O Hf O O O O O O O Ti O O Ti Po O O O O Po O O Ti O Po O Ti Po O O O", "tags": "011101100111100111110100110110010101000001100110000011000111101100001101111222121222221211121211222122211122121111222122121211211211111122222121111111111111111111111111", "positions_angstrom": [[8.967, 6.445, 8.165], [9.108, 0.579, 12.576], [1.004, 10.258, 14.081], [5.095, 6.69, 9.763], [9.405, 0.626, 8.051], [0.186, 0.513, 15.336], [9.291, 4.845, 10.343], [9.169, 3.607, 6.296], [5.308, 5.463, 5.337], [8.199, 3.656, 12.616], [8.855, 7.295, 12.671], [7.563, 7.75, 11.855], [3.858, 0.349, 11.454], [7.286, 8.563, 7.928], [1.901, 3.538, 7.578], [10.444, 1.205, 11.869], [8.043, 0.204, 10.227], [2.069, 4.342, 8.937], [9.464, 10.401, 9.467], [2.781, 9.429, 9.644], [4.008, 9.13, 7.417], [3.635, 4.728, 9.093], [6.119, 5.39, 7.77], [0.86, 5.498, 8.838], [6.719, 1.44, 12.266], [0.466, 5.925, 15.722], [3.455, 10.267, 8.413], [0.001, 5.099, 12.751], [3.102, 9.395, 11.232], [6.698, 5.622, 6.218], [3.082, 10.198, 5.256], [0.141, 0.41, 10.459], [2.336, 0.606, 7.589], [7.71, 0.243, 11.819], [7.866, 4.524, 5.871], [1.1, 0.964, 12.975], [9.377, 0.523, 6.424], [7.292, 7.122, 5.862], [1.704, 3.716, 5.975], [3.676, 7.601, 5.122], [1.979, 0.696, 5.994], [1.909, 9.128, 12.27], [6.256, 6.836, 12.23], [3.804, 6.419, 7.302], [4.608, 0.813, 8.936], [4.402, 3.834, 12.31], [4.669, 2.863, 11.025], [8.884, 2.026, 5.972], [8.414, 7.812, 8.839], [9.402, 3.874, 7.881], [4.685, 5.792, 8.493], [0.396, 0.261, 5.846], [2.505, 2.073, 9.787], [2.466, 10.095, 14.812], [2.661, 4.949, 5.412], [9.754, 5.168, 8.786], [0.123, 4.007, 5.614], [10.302, 2.753, 11.574], [7.017, 2.737, 13.228], [4.132, 5.392, 11.898], [7.747, 7.526, 10.273], [7.172, 8.71, 6.294], [9.558, 4.161, 11.829], [5.729, 3.75, 13.233], [8.358, 9.813, 5.926], [4.127, 9.036, 5.801], [3.829, 6.07, 5.719], [2.122, 2.226, 5.418], [4.885, 6.738, 11.359], [3.995, 1.561, 10.344], [5.762, 9.239, 5.628], [9.658, 8.815, 9.152], [9.667, 10.286, 18.101], [6.106, 1.003, 16.095], [2.148, 9.584, 18.343], [3.908, 9.424, 22.343], [0.406, 5.543, 23.823], [2.155, 1.587, 23.447], [3.859, 8.42, 18.427], [7.404, 4.18, 22.353], [5.438, 5.731, 19.789], [2.156, 6.84, 23.451], [9.146, 5.59, 21.872], [7.408, 7.988, 23.878], [9.144, 0.339, 21.86], [0.406, 7.986, 23.874], [3.982, 9.689, 20.169], [0.406, 4.177, 22.349], [7.422, 9.791, 19.9], [9.942, 5.076, 18.057], [5.996, 1.932, 18.024], [5.659, 8.31, 22.063], [7.425, 4.736, 20.018], [2.155, 5.589, 21.868], [1.991, 7.056, 17.951], [0.372, 8.476, 18.586], [7.403, 2.735, 23.876], [7.405, 9.426, 22.344], [9.152, 3.064, 22.06], [9.332, 5.873, 19.782], [9.155, 8.31, 22.06], [0.405, 9.425, 22.345], [7.4, 0.293, 23.818], [5.846, 7.424, 18.802], [7.251, 8.6, 17.995], [0.361, 9.734, 20.245], [9.152, 1.589, 23.446], [5.654, 3.063, 22.062], [2.151, 0.57, 19.72], [5.657, 5.592, 21.87], [3.975, 1.717, 19.781], [8.795, 7.599, 18.906], [0.518, 3.169, 18.447], [8.997, 2.484, 18.524], [3.907, 0.29, 23.816], [2.157, 3.06, 22.057], [0.406, 2.733, 23.869], [9.135, 0.787, 19.808], [5.653, 0.34, 21.858], [3.906, 7.984, 23.874], [7.649, 10.122, 16.454], [2.156, 8.31, 22.059], [3.732, 6.951, 19.864], [5.657, 6.839, 23.456], [3.813, 7.84, 16.36], [3.874, 3.084, 18.316], [5.654, 1.586, 23.446], [0.503, 7.003, 20.038], [3.878, 4.408, 20.205], [0.398, 0.292, 23.816], [5.681, 0.524, 19.717], [7.046, 2.172, 14.775], [2.108, 5.756, 19.725], [10.487, 8.973, 13.984], [2.25, 4.379, 18.253], [0.455, 1.741, 19.961], [7.403, 5.543, 23.834], [9.155, 6.84, 23.456], [3.903, 2.732, 23.876], [3.906, 4.176, 22.35], [2.153, 0.337, 21.864], [0.412, 4.418, 20.224], [3.906, 5.542, 23.825], [2.216, 7.214, 14.391], [5.439, 9.842, 17.983], [1.926, 3.341, 10.265], [5.475, 4.49, 18.196], [9.559, 9.941, 16.243], [3.171, 3.252, 13.205], [7.281, 1.875, 20.148], [9.686, 4.742, 16.221], [0.437, 7.256, 12.821], [2.127, 1.904, 18.073], [7.129, 7.213, 16.514], [8.37, 5.219, 14.93], [0.21, 3.265, 16.347], [2.539, 2.89, 15.12], [4.106, 8.137, 11.621], [5.101, 10.273, 15.079], [2.153, 6.393, 16.058], [7.137, 9.287, 12.227], [6.624, 5.366, 15.9], [3.022, 4.791, 15.682], [7.288, 3.197, 18.735], [3.9, 8.707, 14.455], [10.231, 8.376, 16.648], [7.792, 4.173, 17.114], [4.246, 2.417, 16.256]]}, "structure_after_r2SCAN": {"cell_angstrom": [10.5, 10.5, 29.0], "elements": "O O Si O O O O Si O O O Si O O O Si O Si Si O O O O O O O Si O Si Si O O O Si O O Si O Si O Si O O O O Si O O Si O Si O O O O Si O O Si O O Si Si O O Si Si O Si Si O O O Hf O Hf O Hf Hf Hf Hf Hf O O O O O Hf O O O O O O O Hf O Hf O Hf O Hf O O Hf O Hf O Hf O O O Hf O O O O Hf O O O O O Hf O Hf Hf O O O Hf O Hf O O O O Hf O Hf O O O O O O O Ti O O Ti Po O O O O Po O O Ti O Po O Ti Po O O O", "tags": "011101100111100111110100110110010101000001100110000011000111101100001101111222121222221211121211222122211122121111222122121211211211111122222121111111111111111111111111", "positions_angstrom": [[8.967, 6.445, 8.165], [9.236, 0.528, 12.536], [1.527, 10.219, 13.746], [5.064, 6.721, 9.742], [9.405, 0.626, 8.051], [0.969, 0.652, 15.233], [9.255, 4.87, 10.297], [9.169, 3.607, 6.296], [5.308, 5.463, 5.337], [8.264, 3.911, 12.562], [8.907, 7.413, 12.575], [7.551, 7.821, 11.833], [3.928, 0.358, 11.44], [7.286, 8.563, 7.928], [1.901, 3.538, 7.578], [10.536, 1.204, 11.809], [8.096, 0.178, 10.215], [2.078, 4.351, 8.931], [9.507, 10.379, 9.449], [2.765, 9.463, 9.659], [4.008, 9.13, 7.417], [3.657, 4.698, 9.068], [6.119, 5.39, 7.77], [0.86, 5.498, 8.838], [6.902, 1.562, 12.177], [1.148, 5.894, 15.386], [3.455, 10.267, 8.413], [0.135, 5.091, 12.546], [3.105, 9.441, 11.248], [6.698, 5.622, 6.218], [3.082, 10.198, 5.256], [0.204, 0.402, 10.394], [2.336, 0.606, 7.589], [7.812, 0.286, 11.809], [7.866, 4.524, 5.871], [1.257, 1.068, 12.824], [9.377, 0.523, 6.424], [7.292, 7.122, 5.862], [1.704, 3.716, 5.975], [3.676, 7.601, 5.122], [1.979, 0.696, 5.994], [1.918, 9.279, 12.318], [6.237, 6.918, 12.174], [3.804, 6.419, 7.302], [4.608, 0.813, 8.936], [4.474, 3.836, 12.288], [4.722, 2.87, 10.981], [8.884, 2.026, 5.972], [8.414, 7.812, 8.839], [9.402, 3.874, 7.881], [4.685, 5.792, 8.493], [0.396, 0.261, 5.846], [2.501, 2.073, 9.825], [3.053, 10.22, 14.437], [2.661, 4.949, 5.412], [9.754, 5.168, 8.786], [0.123, 4.007, 5.614], [10.21, 2.723, 11.463], [7.172, 2.867, 13.143], [4.171, 5.381, 11.858], [7.728, 7.569, 10.258], [7.172, 8.71, 6.294], [9.603, 4.175, 11.724], [5.828, 3.779, 13.173], [8.358, 9.813, 5.926], [4.127, 9.036, 5.801], [3.829, 6.07, 5.719], [2.122, 2.226, 5.418], [4.853, 6.76, 11.341], [4.025, 1.574, 10.339], [5.762, 9.239, 5.628], [9.675, 8.799, 9.112], [10.235, 10.172, 18.047], [6.861, 1.155, 16.059], [3.102, 9.671, 18.22], [4.832, 9.618, 22.215], [1.331, 5.736, 23.695], [3.079, 1.781, 23.318], [4.886, 8.598, 18.282], [8.328, 4.374, 22.225], [6.415, 5.916, 19.627], [3.081, 7.033, 23.323], [10.07, 5.784, 21.743], [8.332, 8.181, 23.75], [10.068, 0.533, 21.732], [1.33, 8.179, 23.746], [4.894, 9.856, 20.067], [1.33, 4.37, 22.22], [8.287, 9.938, 19.938], [10.781, 5.2, 17.899], [6.817, 2.102, 17.936], [6.583, 8.503, 21.934], [8.394, 4.924, 19.867], [3.079, 5.783, 21.74], [2.8, 7.096, 17.781], [1.265, 8.604, 18.446], [8.328, 2.928, 23.748], [8.33, 9.619, 22.215], [10.077, 3.257, 21.931], [10.239, 6.029, 19.666], [10.079, 8.503, 21.931], [1.329, 9.618, 22.217], [8.324, 0.486, 23.689], [6.866, 7.601, 18.648], [8.298, 8.97, 17.953], [1.31, 9.891, 20.104], [10.076, 1.783, 23.317], [6.578, 3.257, 21.934], [3.066, 0.677, 19.578], [6.581, 5.785, 21.742], [4.848, 1.882, 19.688], [9.717, 7.702, 18.797], [1.406, 3.272, 18.398], [9.96, 2.59, 18.447], [4.832, 0.484, 23.688], [3.082, 3.254, 21.928], [1.33, 2.927, 23.741], [10.019, 0.924, 19.662], [6.577, 0.534, 21.73], [4.83, 8.178, 23.746], [8.517, 10.528, 16.291], [3.08, 8.504, 21.931], [4.678, 7.108, 19.634], [6.582, 7.032, 23.328], [4.848, 7.93, 16.296], [4.806, 3.246, 18.22], [6.578, 1.779, 23.318], [1.431, 7.137, 19.92], [4.783, 4.618, 20.108], [1.322, 0.486, 23.688], [6.601, 0.753, 19.637], [7.517, 2.322, 14.616], [3.046, 5.913, 19.574], [10.716, 9.19, 14.106], [3.146, 4.478, 18.158], [1.378, 1.862, 19.88], [8.327, 5.737, 23.705], [10.079, 7.034, 23.327], [4.827, 2.926, 23.748], [4.83, 4.37, 22.222], [3.077, 0.531, 21.735], [1.328, 4.575, 20.09], [4.83, 5.736, 23.697], [3.008, 7.422, 14.47], [6.396, 10.052, 17.916], [1.95, 3.352, 10.272], [6.443, 4.551, 18.207], [10.368, 9.959, 15.88], [3.306, 3.241, 13.233], [8.202, 2.01, 19.995], [10.304, 4.722, 16.197], [0.17, 6.89, 13.568], [2.981, 2.002, 17.947], [8.217, 7.927, 16.269], [9.271, 5.861, 14.857], [1.06, 3.394, 16.246], [3.138, 2.886, 15.248], [4.037, 8.138, 11.625], [5.66, 10.486, 15.14], [2.835, 6.464, 15.934], [7.136, 9.363, 12.226], [7.276, 6.465, 15.294], [3.632, 4.829, 15.558], [8.16, 3.402, 18.445], [4.66, 8.851, 14.403], [11.32, 8.527, 16.513], [8.702, 4.014, 16.82], [4.979, 2.581, 16.222]]}, "run_times": ["melt and quench of 2 cells with the learned potential PET-MAD, 64 runs (168 atoms): 2,137 to 4,847 s each on 4 vCPUs (AMD EPYC, Intel Xeon).", "r²SCAN relaxation, 127 runs (168 atoms): 443 to 2,405 s each on 16 vCPUs (AMD EPYC, Intel Xeon).", "HSE06 single point, 4 runs (168 atoms): 873 to 1,854 s each on 16 vCPUs (AMD EPYC, Intel Xeon)."]}